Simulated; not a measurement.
{"formula": "Sr5(AsO4)3Cl", "space_group": "P6_3/m", "property": "dielectric response", "method": {"name": "r²SCAN perturbation theory, at 0 K", "program": "dft", "known_error": "In our tests against measurements, in r²SCAN, electronic permittivities of main-group and closed-shell compounds were typically 4% too high (65 crystals), and static ones under 20 were 4% off (85, mostly measured at room temperature)."}, "notes": ["The indices and the reflectance, at normal incidence, hold well below the gap and above the vibrations, and the polarisability is by Clausius and Mossotti's relation. A single permittivity is a mean over directions, and the single index and the reflectance follow from the mean electronic permittivity. The principal indices are listed lowest first, and the birefringence is their spread.", "Tensors have x along a and y in the plane of a and b, and a Born tensor is that of the atom at its site's listed position, with a row for each direction of the field. An element's sites are numbered in the structure's order.", "The listed frequencies are harmonic, at Γ and transverse, with each degenerate set given once. Stability away from Γ wasn't calculated.", "The remaining notes are on the crystal's structure and ground state.", "The gap in r²SCAN is typically 20 to 30% too narrow, by our tests."], "values": {"static_permittivity": 10.1, "electronic_permittivity": 2.98, "ionic_permittivity": 7.16, "refractive_index": 1.73, "principal_refractive_indices": [1.725, 1.726, 1.726], "birefringence": 0.001, "reflectance_below_the_gap": 0.071, "electronic_polarisability_Å3_per_formula_unit": 31.2, "static_permittivity_tensor": [[11.2, 0, 0], [0, 11.2, 0], [0, 0, 8.04]], "electronic_permittivity_tensor": [[2.98, 0, 0], [0, 2.98, 0], [0, 0, 2.98]], "born_charges_e": [{"site": "Sr1", "mean": 2.49, "tensor": [[2.47, -0.1, 0], [0.1, 2.47, 0], [0, 0, 2.55]]}, {"site": "Sr2", "mean": 2.55, "tensor": [[2.48, 0.09, 0], [0.03, 2.46, 0], [0, 0, 2.71]]}, {"site": "As", "mean": 3.22, "tensor": [[3.35, -0.14, 0], [-0.24, 3.19, 0], [0, 0, 3.11]]}, {"site": "O1", "mean": -1.79, "tensor": [[-2.48, -0.38, 0], [-0.4, -1.43, 0], [0, 0, -1.47]]}, {"site": "O2", "mean": -1.76, "tensor": [[-2.19, 0.29, 0], [0.27, -1.74, 0], [0, 0, -1.34]]}, {"site": "O3", "mean": -1.73, "tensor": [[-1.59, 0.11, 0.21], [0.15, -1.49, -0.31], [0.23, -0.29, -2.13]]}, {"site": "Cl", "mean": -1.24, "tensor": [[-1.17, 0.04, 0], [-0.04, -1.17, 0], [0, 0, -1.4]]}], "infrared_active_frequencies_cm-1": [52, 68, 109, 115, 126, 147, 161, 177, 189, 223, 234, 368, 378, 383, 385, 428, 811, 815, 829, 846], "permittivity_that_each_adds": [0.04, 0.9, 1.79, 0.1, 0.39, 1.13, 0.37, 0.46, 0.64, 0.09, 0.05, 0.08, 0.34, 0.16, 0.0, 0.23, 0.23, 0.13, 0.01, 0.02], "other_optical_frequencies_cm-1": [52, 71, 76, 81, 83, 85, 88, 91, 95, 101, 112, 114, 121, 127, 131, 136, 141, 149, 157, 157, 163, 166, 167, 169, 170, 186, 193, 194, 197, 198, 204, 208, 233, 233, 235, 331, 334, 343, 347, 352, 367, 383, 388, 399, 411, 421, 445, 447, 453, 458, 805, 806, 806, 818, 820, 824, 830, 833, 837, 841, 847, 882], "highest_polar_longitudinal_frequency_cm-1": 876}, "structure": {"cell": {"a": 10.23, "c": 7.267}, "sites": [["Sr", "4f", "1/3", "2/3", 0.0023], ["Sr", "6h", 0.2519, 0.0001, 0.25], ["As", "6h", 0.4078, 0.3745, 0.25], ["O", "6h", 0.1554, 0.6658, 0.25], ["O", "6h", 0.5285, 0.1279, 0.25], ["O", "12i", 0.0948, 0.3552, 0.5638], ["Cl", "2b", 0, 0, 0]], "relaxed_in": "r²SCAN", "starting_structure": "a calculated one from the Materials Project"}, "ground_state": {"method": "r²SCAN", "program": "dft", "energy_above_hull_meV_per_atom": 0, "magnetic_order": "none"}, "notes_on_the_results": {"notes": ["Of the 7.16 that the ions add to the mean permittivity, 1.79 comes from the vibration at 109 cm⁻¹ (kinetic energy 62% Sr, 23% O and 13% As), 1.13 from that at 147 cm⁻¹ (75% Sr, 11% O and 10% Cl) and 0.90 from that at 68 cm⁻¹ (50% Sr, 25% O, 13% As and 11% Cl). The polar vibrations' mean frequency, weighted by what each adds and taken over inverse squares, is 121 cm⁻¹.", "The lowest optical vibration's kinetic energy is 46% O, 43% Sr and 11% As, and the highest one's 78% O and 22% As.", "The structure's symmetry forbids piezoelectricity."]}, "run_times": {"this_property": ["r²SCAN DFPT Γ-point phonons, permittivity and Born charges with their ground state (42 atoms, 36 k-points, further k-points of its own for the field's response): 5.4 min on 16 vCPUs (Intel Xeon)."]}}